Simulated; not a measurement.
{"formula": "La5Tl3", "space_group": "I4/mcm", "property": "magnetic moments under pressure", "method": {"name": "r²SCAN, from cells of slightly less and more volume with the shape and atoms relaxed, at 0 K", "program": "dft", "known_error": "In our tests of r²SCAN on three strongly magnetic metals, the net moment's fall with pressure was within 12% of the measured one in two of them, but three times too small in YFe₂, and in 29 crystals whose d ln m/d ln V was 1 or more, another meta-GGA found no magnetic order in half, and typically differed by a factor of two in the rest."}, "notes": ["The values leave out spin–orbit coupling.", "The remaining notes are on the crystal's structure and ground state.", "r²SCAN can give a metal moments that are too large, or that the real one lacks, and can choose the wrong order."], "caution": "Some of these results are doubtful; see the notes after them.", "values": {"log_moment_slope_with_log_volume": 2.54, "hydrostatic_bulk_modulus_GPa": 41.1}, "structure": {"cell": {"a": 12.862, "c": 6.438}, "sites": [["La", "4b", 0, 0.5, 0.25], ["La", "16k", 0.0879, 0.2179, 0], ["Tl", "4a", 0, 0, 0.25], ["Tl", "8h", 0.1596, 0.6596, 0]], "relaxed_in": "r²SCAN", "starting_structure": "a calculated one from the Materials Project"}, "ground_state": {"method": "r²SCAN", "program": "dft", "energy_above_hull_meV_per_atom": 0, "magnetic_order": "ferromagnetic"}, "notes_on_the_results": {"notes": ["With 2% less and more volume (steps of 0.02 in ln V), and the shape and atoms relaxed, in the same magnetic order, the pressure changes by +0.86 and −0.79 GPa, which is a bulk modulus of 41.1 GPa. Each 1% of volume changes a by 0.24% and c by 0.52%.", "The integral of the spin density's size, which is 0.21 μB per atom, changes by −5.79% when squeezed and by +4.36% when stretched, so d ln m/d ln V is 2.54. The net moment changes by −0.028 and +0.013 μB per formula unit.", "Its elastic constants didn't settle whether the structure is mechanically stable, and these results are for it with its symmetry kept.", "The remaining notes are on the crystal's structure and ground state.", "Spin–orbit coupling takes the ground state's density of states at the Fermi level from 0.72 to 0.94 per eV per atom. So large a change may come from a sharp peak, and is then unreliable.", "Spin–orbit coupling takes the ground state's largest spin moment from 0.24 to 0.12 μB."]}, "run_times": {"this_property": ["r²SCAN relaxation in a fixed cell, 5 runs (16 atoms, 160 k-points, spin-polarised): from 65 s (2 steps) to 85 s (3 steps) on 16 vCPUs (AMD EPYC), summing to 6.2 min."]}}